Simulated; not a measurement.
{"formula": "LiAlTe2", "space_group": "I-42d", "property": "effective masses", "method": {"name": "r²SCAN+rVV10 without spin–orbit coupling or phonons, as the bare bands' conductivity masses, averaged over each edge's carriers at 300 K", "program": "The DFT code and BoltzTraP2 26.3.1", "known_error": "In our tests against HSE06 with spin–orbit coupling, r²SCAN's mean masses were 8% off for the electrons of 12 semiconductors and 13% off for the holes of nine, which were mostly too light."}, "notes": ["A carrier's mass is the harmonic mean over directions.", "The distance to the next band is the least at one k-point, among the states within 0.1 eV of the edge.", "Spin–orbit coupling on its heavy atoms can change the masses markedly.", "The remaining notes are on the crystal's structure and ground state.", "The gap in r²SCAN+rVV10 is typically 20 to 30% too narrow, by our tests.", "With spin–orbit coupling a gap in r²SCAN+rVV10 is usually too narrow, so it needn't be nearer the real one than the gap without."], "structure": {"cell": {"a": 6.35, "c": 11.766}, "sites": [["Li", "4a", 0, 0, 0], ["Al", "4b", 0, 0, 0.5], ["Te", "8d", 0.2669, 0.25, 0.125]], "relaxed_in": "r²SCAN+rVV10", "starting_structure": "a measured one from the Crystallography Open Database"}, "values": {"electron_mass_mₑ": 0.4, "electron_masses_by_direction_mₑ": {"in the ab plane": 0.36, "along c": 0.49}, "electron_density_of_states_mass_mₑ": 0.41, "effective_density_of_conduction_states_at_300_K_per_cm3": 6.5e+18, "conduction_bottom_at": "Γ", "distance_to_the_next_conduction_band_eV": 0.48, "hole_mass_mₑ": 0.73, "hole_masses_by_direction_mₑ": {"in the ab plane": 0.82, "along c": 0.59}, "hole_density_of_states_mass_mₑ": 0.74, "effective_density_of_valence_states_at_300_K_per_cm3": 1.6e+19, "valence_top_at": "Γ", "distance_to_the_next_valence_band_eV": 0.11}, "ground_state": {"method": "r²SCAN+rVV10", "program": "dft", "energy_above_hull_meV_per_atom": 0, "magnetic_order": "none"}, "run_times": {"this_property": ["r²SCAN+rVV10 single point with band energies (8 atoms, 36 k-points, bands at 30 k-points): 10 s on 4 vCPUs (AMD EPYC).", "r²SCAN+rVV10 single point with band energies, 5 runs (8 atoms, 36 k-points): from 9 s (bands at 256 k-points) to 14 s (bands at 320 k-points) on 16 vCPUs (AMD EPYC), summing to 61 s.", "BoltzTraP2, band interpolation and Boltzmann transport (8 atoms, 7 bands, 582 irreducible k-points): 21 s on 4 vCPUs (Intel Xeon).", "Together these used 18 vCPU-minutes."]}}